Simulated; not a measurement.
{"step": "H in the O vacancy → the vacancy + H on a nearby anion, in a cell of charge +1", "site": "a vacancy of O", "place": "1.2 Å into the amorphous Al₂O₃ from interface 1, bixbyite In₂O₃(001) under amorphous Al₂O₃", "stack": "amorphous Al₂O₃ on bixbyite In₂O₃(001)", "series": ["the reactions of one O vacancy (at O193, a vacancy of O) in a stack of amorphous Al₂O₃ on bixbyite In₂O₃(001), by the reagent", "the step H in the O vacancy → the vacancy + H on a nearby anion, in a cell of charge +1, at the O vacancy of amorphous Al₂O₃ in a stack of amorphous Al₂O₃ on bixbyite In₂O₃(001), by its depth at interface 1, bixbyite In₂O₃(001) under amorphous Al₂O₃"], "model": "The clean cell has 230 atoms and is 10.2 × 10.2 Å in the plane. It repeats 15 Å of bixbyite In₂O₃ and 12 Å of amorphous Al₂O₃, with no vacuum. The periodic stack has 15 Å of bixbyite In₂O₃(001), at its own lattice, and 12 Å of amorphous Al₂O₃, with two abrupt interfaces and no hydrogen. The glass was melted and quenched between the crystal's faces, with springs to keep the crystal whole, on the learned potential NEP89, and then annealed on the learned potential PET-MAD, while a restraint kept the layers from polarising along the normal. This one was chosen from 8 that r²SCAN relaxed, by their energies, gaps, built-in fields and odd coordinations. r²SCAN aged it by keeping whichever of 140 local disturbances lowered it, and relaxed its atoms and its period. It is one model of many possible local structures. The disorder of so small a cell leaves a built-in field of about 0.5 V/nm in the film, in HSE06, which shifts its levels with depth.", "method": "Plane-wave PAW DFT in our DFT code, with waves that fade out about a cutoff of 510 eV and end at 561, the one k-point (¼, ¼, ¼) and 0.01 eV of Gaussian smearing. A model of springs sketched routes for this step, with its possible partners and the sides from which they meet. A learned potential followed those, and proposed 4 routes. The meta-GGA r²SCAN took a single point at each one's top, and relaxed the ends of each, with all atoms free in a fixed lattice. It ran a climbing-image nudged elastic band of five inner images on 2 of them, and the one with about the lowest top is given, with a preference for the named bonds and for low ends. The screened hybrid HSE06 then relaxed that route's ends and band again. The values in the double range-separated hybrid HISS are single points on HSE06's structures. A charge's periodic images are removed by this study's own solution of Komsa and Pasquarello's model for layered dielectrics. A band edge is the bulk's in the same functional, lined up by the potential in its layer. Every functional's start, top and end were solved with a search for lower electronic states. This is one step at one site of one model, and another mechanism can be lower. The energies have no vibrations, tunnelling or temperature.", "known_errors": "Against 10 measured activation energies of H₂'s reaction with dangling bonds and of the H's loss, with zero-point terms, HSE06 was 0.35 eV off on average (16% of their size). That missed our marks, but beat predicting no change between like cases. The others' mean misses were: HISS 0.36 eV (17%), r²SCAN 0.39 eV (18%). At the Si and Ge of a channel, its barriers counted from H₂ in the gas were on average 0.33 eV too low (21%), and its energies to free an H atom 0.48 eV too high (18%). Some of the measured barriers count from H₂ dissolved in the oxide, which could move that first error by 0.1 eV (6%) either way. Those are all in Si, SiGe, SiC or SiO₂, and no other material's, passivant's or step's energy was checked. In 162 cases drawn at random, a wider search from another seed found a top over 0.1 eV lower in r²SCAN for 11, by up to 1.05 eV (65% of its barrier). In 124 cases, VASP's r²SCAN barrier on the same structures differed by 0.01 eV on average (0.9%).", "notes": ["In HSE06 and r²SCAN an atom over 5 Å away moves by over 0.4 Å between the ends, so the energies may include a change in the stack itself.", "The two paths differ in whether In48–O206, O114–Al143, In3–O212 and Al133–O230 change, so some of the functionals' spread may come from that."], "conventions": "The reaction energy is the end's less the start's. Each is this route's own local minimum, with the reactants or the products side by side, and their lowest form can lie well under it. Atoms keep their numbers in the clean stack, but for added ones and the site's own H, which follow those, and z runs across the layers. Each near atom is given in one periodic image, so a bond may cross the cell's edge. An IAO charge is an atom's charge in our DFT code's intrinsic atomic orbitals. This thin cell's gap is wider than the bulk's, so it can hold a carrier on atoms that it would leave in a thick layer.", "bonds_in_HSE06": {"broken": ["In42–O117", "In45–O194", "In48–O114", "In48–O206", "O116–Al127", "Al121–O188", "Al128–O204", "Al133–O196", "Al147–H231", "Al160–O183"], "formed": ["In46–O117", "O114–H231", "O116–Al160", "Al127–O194", "Al130–O219", "Al139–O204", "Al147–O183", "Al160–O205"]}, "barrier_eV": {"HSE06": 1.46, "HISS": 1.5, "r²SCAN": 1.6}, "reverse_barrier_eV": {"HSE06": 0.54, "HISS": 0.52, "r²SCAN": 0.48}, "reaction_energy_eV": {"HSE06": 0.92, "HISS": 0.98, "r²SCAN": 1.12}, "agreement_of_the_functionals": {"spread_of_the_barrier": "0.14 eV, or 10% of HSE06's barrier", "all_give_the_reaction_energy_one_sign": true}, "paths": {"HSE06": {"distance_along_it_angstrom": [0.0, 1.3, 2.64, 4.27, 5.82, 7.37, 8.11], "uncorrected_energy_eV": [0.0, 0.2, 0.63, 0.52, 0.73, 1.48, 0.9], "lengths_angstrom": {"In42–O117": [2.22, 2.21, 2.31, 2.49, 2.72, 2.74, 2.81], "In45–O194": [2.11, 2.34, 2.58, 2.85, 3.05, 3.15, 3.19], "In46–O117": [2.66, 2.61, 2.41, 2.25, 2.13, 2.14, 2.12], "In48–O114": [2.18, 2.15, 2.19, 2.25, 2.75, 3.06, 3.05], "In48–O206": [2.27, 2.27, 2.3, 2.32, 2.24, 2.56, 2.65], "In48–H231": [2.66, 2.68, 2.43, 2.2, 1.88, 1.82, 2.33], "O114–H231": [2.52, 2.49, 2.48, 2.49, 2.55, 1.42, 0.98], "O116–Al127": [1.83, 3.01, 3.07, 3.09, 3.31, 3.34, 3.38], "O116–Al160": [2.78, 1.98, 1.91, 1.86, 1.81, 1.81, 1.8], "Al121–O188": [1.96, 2.04, 2.19, 2.79, 2.99, 3.03, 3.02], "Al127–O194": [2.7, 1.83, 1.79, 1.79, 1.79, 1.79, 1.79], "Al128–O204": [1.99, 2.04, 2.0, 2.81, 2.85, 2.9, 2.93], "Al130–O219": [2.93, 2.27, 1.98, 1.95, 1.95, 1.98, 1.95], "Al133–O196": [2.11, 2.17, 2.17, 2.85, 2.74, 2.73, 2.74], "Al139–O204": [2.51, 2.41, 2.47, 2.01, 1.99, 1.97, 1.96], "Al147–O183": [3.29, 3.18, 2.93, 2.75, 2.0, 1.93, 1.89], "Al147–H231": [1.65, 1.66, 2.53, 3.05, 3.5, 2.85, 2.48], "Al160–O183": [1.85, 1.84, 1.86, 1.88, 2.51, 2.66, 2.74], "Al160–O205": [3.23, 3.16, 2.99, 2.89, 1.98, 1.94, 1.9]}}, "r²SCAN": {"distance_along_it_angstrom": [0.0, 1.16, 2.47, 3.88, 5.45, 6.9, 7.62], "uncorrected_energy_eV": [0.0, 0.27, 0.7, 0.52, 0.78, 1.6, 1.09], "lengths_angstrom": {"In3–O212": [2.92, 2.86, 2.85, 2.55, 2.49, 2.46, 2.46], "In42–O117": [2.22, 2.21, 2.3, 2.43, 2.65, 2.67, 2.73], "In45–O194": [2.11, 2.32, 2.52, 2.77, 2.97, 3.06, 3.09], "In46–O117": [2.61, 2.58, 2.42, 2.28, 2.15, 2.15, 2.14], "In48–O114": [2.18, 2.16, 2.19, 2.24, 2.66, 3.02, 2.98], "In48–H231": [2.65, 2.65, 2.37, 2.19, 1.89, 1.82, 2.32], "O114–Al143": [1.94, 1.94, 2.01, 2.06, 1.94, 2.0, 2.3], "O114–H231": [2.52, 2.49, 2.46, 2.49, 2.53, 1.43, 0.99], "O116–Al127": [1.83, 2.96, 3.04, 3.07, 3.26, 3.3, 3.32], "O116–Al160": [2.77, 2.0, 1.92, 1.86, 1.82, 1.81, 1.81], "Al121–O188": [1.97, 2.05, 2.2, 2.76, 2.98, 3.01, 2.99], "Al127–O194": [2.71, 1.84, 1.8, 1.79, 1.79, 1.79, 1.79], "Al128–O204": [2.0, 2.07, 2.09, 2.82, 2.89, 2.93, 2.95], "Al130–O219": [2.94, 2.55, 2.0, 1.96, 1.96, 1.98, 1.95], "Al133–O196": [2.12, 2.19, 2.35, 2.89, 2.84, 2.83, 2.88], "Al133–O230": [2.92, 2.88, 2.76, 2.21, 2.3, 2.34, 2.25], "Al139–O204": [2.49, 2.38, 2.36, 2.0, 1.98, 1.97, 1.96], "Al147–O183": [3.28, 3.17, 2.99, 2.77, 2.02, 1.93, 1.9], "Al147–H231": [1.65, 1.67, 2.41, 3.0, 3.48, 2.83, 2.48], "Al160–O183": [1.85, 1.85, 1.86, 1.89, 2.46, 2.61, 2.66], "Al160–O205": [3.21, 3.16, 2.99, 2.9, 2.0, 1.96, 1.91]}}}, "hydrogen's_vibrations_in_r²SCAN": {"moving_atoms_with_all_others_held": ["H231"], "harmonic_modes_per_cm": {"start": [620, 797, 1640], "top": ["892i", 712, 1182], "end": [627, 887, 3114]}, "zero_point_energy_to_add_eV": {"barrier": {"H": -0.072, "D": -0.051}, "reverse_barrier": {"H": -0.17, "D": -0.12}, "reaction_energy": {"H": 0.097, "D": 0.069}}}, "rates": {"about": "Estimates as (kT/h) exp(−barrier/kT), with any zero-point term above, and with no entropy or tunnelling. They are for atoms that already lie as at that end, so the supply of a reactant isn't in them. A barrier under 0.15 eV has none, nor has a path with no top between its ends, or an end that is held or that lies over a dip. The isotope ratio is from the harmonic partition functions of the modes above. An error of 0.1 eV is a factor of 18 at 125 °C, and of 6 at 400 °C.", "forward at 125 °C": {"log10_per_second": {"HSE06": -4.7, "HISS": -5.2, "r²SCAN": -6.4}, "spread_in_decades": 1.7, "rate_over_that_with_D_for_every_moving_H": 2.0}, "forward at 400 °C": {"log10_per_second": {"HSE06": 2.8, "HISS": 2.5, "r²SCAN": 1.7}, "spread_in_decades": 1.1, "rate_over_that_with_D_for_every_moving_H": 1.6}, "reverse at 125 °C": {"log10_per_second": {"HSE06": 8.2, "HISS": 8.5, "r²SCAN": 9.0}, "spread_in_decades": 0.8, "rate_over_that_with_D_for_every_moving_H": 4.5}, "reverse at 400 °C": {"log10_per_second": {"HSE06": 10.4, "HISS": 10.5, "r²SCAN": 10.8}, "spread_in_decades": 0.4, "rate_over_that_with_D_for_every_moving_H": 2.5}}, "electrons_in_HSE06": {"gap of bixbyite In₂O₃, eV": 2.6, "start": {"iao_charges": {"H231": -0.26, "Al147": 1.14, "Al151": 1.32, "In48": 1.25, "O114": -0.83}}, "top": {"iao_charges": {"H231": 0.09, "Al147": 1.32, "Al151": 1.33, "In48": 0.82, "O114": -0.81}, "localised orbitals over the valence edge of bixbyite In₂O₃": [{"eV": 1.34, "spin": "both", "filling": 1.0, "largest_shares": {"H231": 0.27, "O114": 0.21, "In48": 0.16, "O97": 0.08}}]}, "end": {"iao_charges": {"H231": 0.34, "Al147": 1.33, "Al151": 1.32, "In48": 0.72, "O114": -0.75}, "localised orbitals over the valence edge of bixbyite In₂O₃": [{"eV": 1.85, "spin": "both", "filling": 1.0, "largest_shares": {"In48": 0.27, "H231": 0.16, "O97": 0.11, "In45": 0.06}}]}}, "ends_in_HSE06": {"start": [{"atom": "H231", "bonds_angstrom": {"Al147": 1.648}}, {"atom": "Al147", "bonds_angstrom": {"H231": 1.648, "O119": 1.805, "O120": 1.812, "O178": 1.917, "O114": 1.981}}, {"atom": "Al151", "bonds_angstrom": {"O190": 1.725, "O115": 1.725, "O172": 1.743, "O227": 1.825}, "bond_angles_degrees": [96.9, 98.5, 108.3, 110.9, 112.6, 125.7]}, {"atom": "In48", "bonds_angstrom": {"O172": 2.086, "O100": 2.098, "O97": 2.145, "O114": 2.18, "O206": 2.267}}, {"atom": "O114", "bonds_angstrom": {"Al143": 1.935, "Al147": 1.981, "In48": 2.18, "In43": 2.184}, "bond_angles_degrees": [91.5, 100.7, 108.5, 109.7, 115.6, 124.5]}], "end": [{"atom": "H231", "bonds_angstrom": {"O114": 0.981}}, {"atom": "Al147", "bonds_angstrom": {"O119": 1.813, "O120": 1.815, "O178": 1.835, "O183": 1.894, "O114": 1.897}}, {"atom": "Al151", "bonds_angstrom": {"O115": 1.725, "O190": 1.731, "O172": 1.754, "O227": 1.833}, "bond_angles_degrees": [96.6, 96.9, 107.6, 112.6, 119.9, 120.7]}, {"atom": "In48", "bonds_angstrom": {"O172": 2.136, "O100": 2.162, "O97": 2.233}, "bond_angles_degrees": [85.0, 100.5, 105.5]}, {"atom": "O114", "bonds_angstrom": {"H231": 0.981, "Al147": 1.897, "In43": 2.199, "Al143": 2.283}, "bond_angles_degrees": [90.4, 98.9, 111.1, 115.7, 117.0, 120.8]}]}, "near_atoms_in_HSE06_angstrom": {"start": {"H231": [1.16, 0.05, 1.26], "O114": [-1.02, -0.04, 0.0], "In48": [0.45, -1.41, -0.84], "Al143": [-2.13, -1.27, 1.0], "O206": [-1.01, -2.68, 0.34], "Al147": [-0.28, 0.74, 1.66], "In43": [-2.28, 1.29, -1.19], "O97": [1.49, -0.14, -2.22], "O103": [-0.78, 2.2, -2.35], "O120": [-1.5, -0.35, 2.44], "In45": [2.78, 1.32, -1.25], "O172": [2.07, -2.54, -0.18], "O194": [1.66, 2.82, -0.28], "O119": [-0.59, 2.48, 1.3], "O100": [-0.45, -2.42, -2.44], "O113": [-3.63, -0.3, 0.08], "O178": [0.27, 1.4, 3.38], "O190": [3.63, -0.14, 0.17], "Al151": [3.33, -1.74, 0.73], "Al121": [0.89, 3.51, 1.19], "In42": [0.57, 3.82, -1.71], "O188": [2.47, 2.7, 2.03], "O219": [-3.0, 2.7, 0.24], "In46": [-1.73, -3.85, -1.3], "Al138": [2.01, 1.79, 3.47], "Al127": [3.88, 3.34, 1.18], "O115": [3.49, -1.75, 2.45], "Al136": [-1.39, -0.71, 4.19], "O183": [-2.56, 2.51, 3.23], "Al160": [-2.15, 3.34, 1.64], "Al130": [-5.03, 0.63, 0.68], "Al158": [-1.07, 2.19, 4.29], "O117": [0.0, 4.88, 0.15], "O205": [-3.44, -4.57, -0.29], "O116": [-4.84, 3.44, 2.3], "O196": [-0.28, 3.5, 5.15], "Al133": [1.17, 4.78, 4.32], "Al128": [-0.47, 4.75, 6.57], "O204": [0.36, 3.26, 7.59], "Al139": [0.19, 3.45, 10.08]}, "top, those over 0.1 Å from the start": {"H231": [0.0, 0.0, 0.0], "O114": [-1.23, 0.51, 0.51], "In48": [0.67, -1.42, -0.91], "Al143": [-2.26, -1.07, 1.17], "O206": [-1.26, -2.45, 0.4], "Al147": [-1.27, 1.42, 2.12], "O97": [1.7, -0.34, -2.58], "O103": [-0.7, 2.08, -2.34], "O120": [-1.79, -0.22, 2.71], "In45": [2.92, 0.94, -1.47], "O172": [2.29, -2.58, -0.25], "O194": [1.38, 3.23, 0.04], "O119": [-1.22, 3.04, 1.28], "O100": [-0.33, -2.55, -2.41], "O178": [0.12, 1.7, 3.31], "O190": [3.9, -0.21, 0.05], "Al151": [3.58, -1.8, 0.65], "Al121": [0.26, 3.96, 1.18], "In42": [0.64, 3.7, -1.82], "O188": [2.73, 2.48, 2.1], "O219": [-3.55, 2.34, 0.32], "In46": [-1.61, -3.89, -1.24], "Al138": [1.94, 1.88, 3.46], "Al127": [3.07, 3.27, 0.65], "O115": [3.53, -1.67, 2.37], "Al136": [-1.47, -0.68, 4.38], "O183": [-2.42, 2.24, 3.43], "Al160": [-2.82, 3.89, 1.38], "Al130": [-4.89, 0.92, 0.61], "Al158": [-1.04, 2.21, 4.63], "O117": [-0.32, 5.32, 0.17], "O205": [-3.38, -5.0, 0.02], "O116": [-4.27, 3.59, 2.42], "O196": [-0.33, 3.44, 5.66], "Al133": [1.4, 5.02, 4.25], "Al128": [-0.66, 5.03, 6.44], "O204": [0.71, 3.06, 8.07], "Al139": [0.29, 3.36, 9.97]}, "end, those over 0.1 Å from the start": {"H231": [-0.14, 0.46, 0.22], "O114": [-1.07, 0.64, 0.5], "In48": [0.74, -1.37, -0.92], "Al143": [-2.29, -1.14, 1.21], "O206": [-1.27, -2.44, 0.43], "Al147": [-1.27, 1.48, 2.19], "O97": [1.7, -0.38, -2.68], "O103": [-0.71, 2.06, -2.35], "O120": [-1.8, -0.19, 2.66], "In45": [2.87, 0.85, -1.42], "O172": [2.34, -2.61, -0.24], "O194": [1.36, 3.25, 0.04], "O119": [-1.23, 3.08, 1.34], "O100": [-0.32, -2.54, -2.4], "O113": [-3.46, -0.3, 0.05], "O178": [0.12, 1.69, 3.36], "O190": [4.07, -0.3, 0.0], "Al151": [3.63, -1.84, 0.65], "Al121": [0.25, 3.99, 1.18], "In42": [0.65, 3.67, -1.85], "O188": [2.7, 2.47, 2.1], "O219": [-3.52, 2.31, 0.31], "In46": [-1.59, -3.87, -1.26], "Al138": [1.93, 1.89, 3.48], "Al127": [3.05, 3.24, 0.63], "O115": [3.54, -1.67, 2.37], "Al136": [-1.48, -0.68, 4.35], "O183": [-2.42, 2.24, 3.49], "Al160": [-2.84, 3.89, 1.36], "Al130": [-4.84, 0.91, 0.61], "Al158": [-1.04, 2.19, 4.69], "O117": [-0.34, 5.34, 0.18], "O205": [-3.38, -5.04, 0.01], "O116": [-4.26, 3.57, 2.42], "O196": [-0.33, 3.45, 5.68], "Al133": [1.4, 5.03, 4.26], "Al128": [-0.67, 5.04, 6.45], "O204": [0.72, 3.05, 8.08], "Al139": [0.28, 3.36, 9.98]}}, "other_routes_in_r²SCAN": ["Its top lies 0.84 eV over the given one's."], "run_times": ["r²SCAN relaxation in our DFT code (230 atoms): 73 s on 16 vCPUs (AMD EPYC).", "r²SCAN single point with a search for lower states in our DFT code, 4 runs (230 atoms): 99 to 122 s each on 16 vCPUs (AMD EPYC).", "sketches of the reaction's routes from a model of springs: 4 s on 2 vCPUs (AMD EPYC).", "searches for saddles and their ends with a learned potential, and not DFT (230 atoms): 31 s on one shared H100.", "r²SCAN single point in our DFT code, 4 runs (230 atoms): 36 to 46 s each on 16 vCPUs (AMD EPYC, Intel Xeon).", "r²SCAN relaxation of a reaction's end in our DFT code, 8 runs (230 atoms): 76 to 229 s each on 16 vCPUs (AMD EPYC, Intel Xeon).", "r²SCAN elastic band in our DFT code, 2 runs (230 atoms): 576 to 793 s each on 16 vCPUs (AMD EPYC, Intel Xeon).", "HSE06 relaxation in our DFT code (230 atoms): 186 s on 16 vCPUs (AMD EPYC).", "HSE06 single point with a search for lower states in our DFT code (230 atoms): 371 s on 32 vCPUs (AMD EPYC).", "HSE06 relaxation of a reaction's end in our DFT code, 2 runs (230 atoms): 15 to 18 s each on one H200.", "HSE06 elastic band in our DFT code (230 atoms): 99 s on one H200.", "HSE06 single point with a search for lower states in our DFT code, 3 runs (230 atoms): 27 to 32 s each on one H200.", "HISS single point with a search for lower states in our DFT code, 3 runs (230 atoms): 43 to 65 s each on one H200.", "HISS single point with a search for lower states in our DFT code (230 atoms): 462 s on 32 vCPUs (AMD EPYC).", "r²SCAN displacements of hydrogen in our DFT code, 3 runs (230 atoms): 106 to 189 s each on 16 vCPUs (AMD EPYC, Intel Xeon)."]}